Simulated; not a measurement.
{"film": "amorphous In–Ga oxide (In:Ga = 2:1)", "defect": "one added H", "method": "Plane-wave PAW DFT in VASP 6.6.1, with the potentials In_d, Ga_d_GW, Zn, O and H, at 450 eV, in a periodic amorphous cell of about 72 metal atoms, made self-consistent at the one k-point (¼, ¼, ¼). Each run begins with a rough one in PBEsol, which in a charged cell gives a BRMIX warning, as it starts from neutral atoms. Every run is a single point at a structure that r²SCAN relaxed in our DFT code, in a cell that a learned potential had quenched. A defect's structure is a minimum from a search about one site. It needn't be the lowest there, nor its charge the stable one. The cell has one defect for about 100 O, and a uniform background cancels any charge. Its O are matched to the perfect film's by the least movement, which also names any vacant site, and a distance from the defect is from the nearest of that site and its H. The O K edge is the absorption of X-rays by one O's 1s electron, in the dipole approximation, as the mean of three polarisations. The cell is made self-consistent, without spin, with a whole 1s electron or half of one taken from that O and from the cell, in the meta-GGA r²SCAN or LAK. With that density held, the empty levels are found at four special k-points. A line's energy is its level, plus the cost in total energy of the whole hole in the same functional, plus one constant for each method, which puts crystalline ZnO's highest peak at 537.6 eV, the median of seven published spectra, which span 1.1 eV. Lines are Gaussians, 1 eV wide at half height, and there are no vibrations or excitations of a second electron. Everything is for 528 to 548 eV. The edge is where the cross-section first reaches 0.25 Mb, the mean energy is weighted by it, and a peak is a maximum that stands out by 3% of the highest. An initial-state shift is the depth of r²SCAN's 1s level with no hole, less the mean in the perfect cell. For that, the levels of the half of the atoms that lie furthest from the defect are aligned with the perfect cell's. The O is the hydroxyl's, or at a vacancy the one within 4 Å whose level the vacancy changes most, up or down. It's compared with the O at the same site of the perfect film. A film's spectrum would be the mean over all its O. The initial-state shifts aren't corrected for the charged defect's periodic images or background. In, Ga and Zn count as bonded to O within 2.65, 2.35 and 2.5 Å, and to H within 2.45, 2.2 and 2.25, and H to O within 1.3.", "film's_making": "The film is modelled by 8 cubic, periodic and stoichiometric cells of 180 atoms, with no surface and no hydrogen of their own. A learned potential cooled each from a melt, at 10 K/ps from 1,900 to 700 K, at no pressure. r²SCAN relaxed the cells to zero pressure, though a cube keeps a shear stress of about 1 GPa, and aged them: it put a vacancy (neutral, and +2) or a proton at each O, or a hydride beside each metal atom, relaxed, undid that and relaxed again, and kept any form that was over 0.04 eV lower with no O–O or metal–metal bond. A wider search can still find lower ones. A sputtered or ALD film isn't made so, and its structure may differ.", "known_errors": "At three sites in r²SCAN with a whole hole, a 3×3×3 mesh in place of the four k-points changed the cross-section by 1% on average, and moved the edge and peaks by at most 0.1 eV, though a faint peak can come or go. No larger cell was tried, and no second code has repeated a spectrum.", "lab_check": "Six measured peaks of crystalline β-Ga₂O₃, In₂O₃ and Mg(OH)₂ were compared with our nearest ones. On the scale that we had fixed beforehand, from the highest peaks of ZnO and MgO, r²SCAN's with a whole hole were 1.0 eV off on average, or 30% of the peaks' spacing, which misses our bar of 15%. That matched different peaks of MgO, so after seeing the spectra we set the scale here on ZnO alone. On it the miss is 0.5 eV (15%) with a whole hole in either functional, which is no fresh test. Half a hole does as well on the oxides, but gives no separate first peak in the hydroxide. The heights weren't checked, and we found no measured spectrum of a film like these or of a defect.", "series": "O K edges: added H atoms in amorphous In–Ga oxide (In:Ga = 2:1)", "cell": {"name": "cell 6, site 78", "atoms_with_no_defect": "In48 Ga24 O108", "side_Å": 13.28, "film's_density_g/cm³": 6.44}, "charge": "+1", "hydrogen_is": "a hydroxyl", "atoms_within_4_Å_of_the_defect_or_described_below,_by_their_numbers_in_this_cell,_xyz_in_Å": "H 180: 0.00 0.00 0.00; O 109: -0.93 0.16 -0.23; O 82: 1.58 0.13 1.22; O 98: 1.66 0.66 -1.56; In 37: 0.45 2.39 -0.74; Ga 49: 1.27 -1.77 1.33; In 5: -1.97 -0.72 1.57; O 116: -0.51 -2.34 1.41; Ga 66: 0.72 1.35 2.37; In 15: 1.21 -1.35 -2.19; In 9: -1.97 -1.15 -1.83; O 121: 0.01 2.63 1.31; O 113: 2.02 -2.16 -0.31; O 77: -0.65 0.26 2.97; O 78: -0.60 -2.76 -1.65; O 154: -0.61 -0.46 -3.25; In 45: 3.30 0.83 -0.01; O 101: -3.02 -1.90 -0.04; Ga 65: -3.14 1.65 -0.38; O 133: 2.40 2.73 0.14; O 107: -2.93 0.81 -2.02; O 92: -3.39 0.82 1.22; O 127: -0.17 2.44 -2.84; O 147: -2.12 3.22 -0.07", "O": "atom 109", "is": "a hydroxyl's O", "neighbours_(and_how_many_O_each_metal_has)": "In at 2.26 Å (6 O), In at 2.32 Å (6 O); H at 0.973 Å", "from_the_defect_Å": 0.97, "in_the_perfect_film": "Ga at 2.04 Å (5 O), In at 2.25 Å (6 O), In at 2.28 Å (6 O), In at 2.32 Å (6 O)", "moved_from_there_Å": 0.42, "initial-state_shift_in_r²SCAN_eV": 0.67, "of_which_the_change_from_the_perfect_film_eV": 0.88, "absorption_in_the_perfect_film": {"cross-section_in_Mb_at_every_0.5_eV_from_528_eV": {"r²SCAN, whole hole": "0.00 0.00 0.00 0.00 0.01 0.03 0.11 0.26 0.48 0.77 0.98 1.07 1.02 0.79 0.55 0.47 0.58 0.69 0.72 0.76 0.81 0.79 0.73 0.66 0.66 0.64 0.53 0.43 0.37 0.33 0.33 0.32 0.31 0.31 0.29 0.26 0.25 0.23 0.23 0.25 0.28", "r²SCAN, half a hole": "0.00 0.00 0.00 0.01 0.03 0.09 0.17 0.30 0.52 0.74 0.95 1.14 1.12 0.88 0.66 0.62 0.70 0.75 0.80 0.90 0.98 0.98 0.90 0.86 0.88 0.82 0.70 0.58 0.50 0.45 0.42 0.39 0.39 0.38 0.34 0.31 0.28 0.26 0.26 0.29 0.31", "LAK, whole hole": "0.00 0.00 0.00 0.00 0.01 0.04 0.12 0.26 0.48 0.75 0.95 1.04 1.01 0.79 0.56 0.48 0.56 0.66 0.70 0.73 0.77 0.75 0.69 0.62 0.62 0.62 0.53 0.43 0.37 0.34 0.33 0.32 0.31 0.30 0.28 0.26 0.25 0.23 0.23 0.25 0.28"}, "peaks_in_eV_(and_Mb)": {"r²SCAN, whole hole": "533.6 (1.08), 538.1 (0.81)", "r²SCAN, half a hole": "533.7 (1.17), 538.2 (0.99)", "LAK, whole hole": "533.6 (1.05), 538.0 (0.77)"}, "edge_eV": {"r²SCAN, whole hole": 531.48, "r²SCAN, half a hole": 531.34, "LAK, whole hole": 531.48}, "mean_energy_eV": {"r²SCAN, whole hole": 537.98, "r²SCAN, half a hole": 538.17, "LAK, whole hole": 537.99}}, "absorption_with_the_defect": {"cross-section_in_Mb_at_every_0.5_eV_from_528_eV": {"r²SCAN, whole hole": "0.00 0.00 0.00 0.00 0.00 0.00 0.00 0.01 0.03 0.10 0.24 0.45 0.69 0.85 1.00 1.21 1.22 0.95 0.81 0.80 0.80 0.83 0.88 0.94 0.86 0.75 0.69 0.62 0.51 0.41 0.32 0.26 0.24 0.25 0.26 0.28 0.28 0.27 0.28 0.31 0.32", "r²SCAN, half a hole": "0.00 0.00 0.00 0.00 0.00 0.00 0.00 0.02 0.06 0.13 0.25 0.42 0.54 0.61 0.75 0.94 0.96 0.89 0.84 0.82 0.85 0.93 1.10 1.20 1.14 1.09 1.03 0.91 0.77 0.64 0.47 0.36 0.33 0.32 0.34 0.35 0.32 0.32 0.34 0.34 0.34", "LAK, whole hole": "0.00 0.00 0.00 0.00 0.00 0.00 0.00 0.01 0.03 0.09 0.21 0.40 0.65 0.84 0.99 1.18 1.29 1.06 0.83 0.78 0.77 0.79 0.82 0.88 0.85 0.75 0.69 0.63 0.53 0.42 0.33 0.26 0.23 0.24 0.25 0.26 0.28 0.27 0.27 0.30 0.31"}, "peaks_in_eV_(and_Mb)": {"r²SCAN, whole hole": "535.7 (1.27), 539.5 (0.94)", "r²SCAN, half a hole": "535.8 (0.97), 539.5 (1.20)", "LAK, whole hole": "535.9 (1.29), 539.6 (0.88)"}, "edge_eV": {"r²SCAN, whole hole": 533.02, "r²SCAN, half a hole": 532.99, "LAK, whole hole": 533.12}, "mean_energy_eV": {"r²SCAN, whole hole": 538.82, "r²SCAN, half a hole": 539.43, "LAK, whole hole": 538.83}}, "change_from_the_perfect_film_eV": {"edge": {"r²SCAN, whole hole": 1.54, "r²SCAN, half a hole": 1.65, "LAK, whole hole": 1.65}, "mean energy": {"r²SCAN, whole hole": 0.84, "r²SCAN, half a hole": 1.26, "LAK, whole hole": 0.85}}, "run_times": ["r²SCAN ground state, with core levels and field gradients, in VASP, 2 runs (180 to 181 atoms): 545 to 813 s each on 16 vCPUs (AMD EPYC, Intel Xeon).", "r²SCAN single point with a core hole, and its absorption at that density, in VASP, 2 runs (180 to 181 atoms): 1,784 to 1,885 s each on 16 vCPUs (AMD EPYC).", "r²SCAN single point with half a core hole, and its absorption at that density, in VASP, 2 runs (180 to 181 atoms): 1,907 to 1,973 s each on 16 vCPUs (AMD EPYC, Intel Xeon).", "LAK single point with a core hole, and its absorption at that density, in VASP, 2 runs (180 to 181 atoms): 1,926 to 3,034 s each on 16 vCPUs (AMD EPYC, Intel Xeon).", "LAK ground state, with core levels and field gradients, in VASP, 2 runs (180 to 181 atoms): 870 to 1,152 s each on 16 vCPUs (AMD EPYC)."]}